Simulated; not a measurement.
{"formula": "LiH2C5O4", "space_group": "P-1", "property": "vacancy", "of": {"defect": "H vacancy", "site": ["H", "2i", 0.3523, 0.4382, 0.3339], "charge": 0}, "method": {"name": "r²SCAN supercell, relaxed in a fixed cell", "program": "dft", "known_error": "In 25 pure metals the vacancy's energy was 0.3 eV from the measured one on average and up to 1.1 eV off, and five vacancies other than O's in compounds with a gap were 0.2 to 1.1 eV too low; no alloy or metallic compound was checked, and of magnetic compounds only two oxides, whose O vacancies were 0.3 and 0.9 eV too high."}, "notes": ["It is in a supercell of 96 atoms that repeats every 10.1 Å.", "In the compound the chemical potential of H is at most its element's, and wherever it is lower, the vacancy costs less by as much.", "Only the neutral defect was calculated, though in a crystal with a gap a charged one may cost less.", "An element's sites are numbered in the order in which the structure lists them.", "The remaining notes are on the crystal's structure and ground state.", "The gap in r²SCAN is typically 20 to 30% too narrow, by our tests."], "structure": {"cell": {"a": 5.067, "b": 7.146, "c": 7.271, "alpha": 83.01, "beta": 75.9, "gamma": 81.79}, "sites": [["Li", "2i", 0.2494, 0.0308, 0.387], ["H", "2i", 0.1775, 0.1654, 0.0439], ["H", "2i", 0.3523, 0.4382, 0.3339], ["C", "2i", 0.0985, 0.3135, 0.0262], ["C", "2i", 0.1472, 0.6208, 0.8538], ["C", "2i", 0.2501, 0.4278, 0.8815], ["C", "2i", 0.2762, 0.7684, 0.7056], ["C", "2i", 0.4934, 0.6768, 0.2317], ["O", "2i", 0.1217, 0.8976, 0.6405], ["O", "2i", 0.2997, 0.5827, 0.3378], ["O", "2i", 0.4643, 0.2412, 0.3427], ["O", "2i", 0.467, 0.8507, 0.2205]], "relaxed_in": "r²SCAN", "starting_structure": "a measured one from the Crystallography Open Database"}, "values": {"formation_energy_with_its_atom_put_in_its_element_eV": 2.54, "the_same_with_no_atom_moved_eV": 2.68, "element_as": "H₂ molecules", "change_of_net_moment_muB": 1.0}, "ground_state": {"method": "r²SCAN", "program": "dft", "energy_above_hull_meV_per_atom": 135, "magnetic_order": "none"}, "notes_on_the_results": {"notes": ["Of the sites that DFT relaxed, the cheapest is H2.", "Relaxing moves the nearest atom, O, by 0.18 Å inwards.", "The crystal's gap in r²SCAN is 3.33 eV, and the vacancy leaves 1.0 empty states in it, about 1.5 eV above the valence band.", "A learned potential (PET-OMat) gave DFT its first guess, and found no other low minimum by pushing the atoms around this vacancy. A further site was relaxed only with that potential, which puts H1 higher, though it can misrank them."]}, "run_times": {"this_property": ["The learned potential PET-OMat, relaxations of a supercell with a vacancy (95 atoms, 2 defect positions): 5.9 min on 16 vCPUs (AMD EPYC).", "r²SCAN relaxation in a fixed cell, 3 runs (8 k-points): from 20 s (96 atoms, 5 steps) to 39 s (95 atoms, spin-polarised, 5 steps) on 16 vCPUs (AMD EPYC), summing to 94 s.", "r²SCAN single point, 5 runs: from 6 s (24 atoms, 108 k-points) to 43 s (95 atoms, 3×3×3 k-mesh, spin-polarised) on 16 vCPUs (AMD EPYC), summing to 2.1 min.", "r²SCAN single point (24 atoms, 32 k-points): 9 s on 4 vCPUs (AMD EPYC).", "Together these used 2.6 vCPU-hours.", "Its runs, timed or not, include those on the perfect crystal, but not any shared ones behind its element's energy."]}}